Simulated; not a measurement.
{"formula": "LaY7O12", "space_group": "C2/c", "property": "band gap", "method": {"name": "HSE06, without phonons or spin–orbit coupling, but for the values that name the coupling", "program": "dft"}, "notes": ["HSE06's band edges were sought on its k-mesh, at points where the ground state's bands lie at or near their edges, and where its own levels pointed to a narrower gap. So a place that symmetry doesn't fix is usually taken from those bands, and is only rough.", "Coordinates of k are in the reciprocal axes of the conventional cell."], "structure": {"cell": {"a": 15.083, "b": 10.706, "c": 10.697, "beta": 134.75}, "sites": [["La", "4a", 0, 0, 0], ["Y", "4b", 0, 0.5, 0], ["Y", "4e", 0, 0.2235, 0.25], ["Y", "4e", 0, 0.7151, 0.25], ["Y", "8f", 0.2194, 0.2513, 0.721], ["Y", "8f", 0.2463, 0.4982, 0.5269], ["O", "8f", 0.0967, 0.3718, 0.4577], ["O", "8f", 0.1067, 0.1333, 0.7555], ["O", "8f", 0.1278, 0.3584, 0.0296], ["O", "8f", 0.1333, 0.1453, 0.2381], ["O", "8f", 0.1407, 0.404, 0.7699], ["O", "8f", 0.1463, 0.107, 0.5146]], "relaxed_in": "r²SCAN", "starting_structure": "an ordered model of a disordered alloy, made by putting other elements into a structure from the Materials Project or the Crystallography Open Database and relaxing it with the learned potential PET-OMat"}, "values": {"band_gap_eV": 5.57, "gap_type": "indirect", "valence_top_at": "near k = (0, 0.67, 0)", "conduction_bottom_at": "Γ", "least_direct_gap_eV": 5.61, "least_direct_gap_at": "Γ", "band_gap_with_spin_orbit_eV": 5.55}, "ground_state": {"method": "r²SCAN", "program": "dft", "energy_above_hull_meV_per_atom": 13, "band_gap_eV": 4.61, "magnetic_order": "none"}, "notes_on_the_results": {"notes": ["The gap with spin–orbit coupling is HSE06's, less the 0.02 eV that the coupling takes from the gap in r²SCAN on this structure."], "on_the_method": {"known_error": "In our tests on crystals other than halides to which it gave 4 to 6 eV, HSE06 missed 14 measured band gaps by 0.4 eV on average, nearly always too narrow, and 28 edges of absorption by as much, either way."}}, "run_times": {"this_property": ["HSE06 single point with band energies (40 atoms, 2×2×2 k-mesh, bands at 3 k-points): 37 s on 16 vCPUs (AMD EPYC).", "r²SCAN+SOC single point with band energies (40 atoms, 24 k-points, with a search for the band edges over many further k-points): 53 s on 16 vCPUs (AMD EPYC).", "Together these used 24 vCPU-minutes.", "Of these, the runs added for a study of the band edges with spin–orbit coupling (methods run: r²SCAN+SOC) used 14 vCPU-minutes.", "A calculation may also rest on runs that weren't added for it."]}}